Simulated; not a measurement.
{"formula": "SrCaSn2", "space_group": "Pmc2_1", "property": "plasma frequency and Fermi velocity", "method": {"name": "r²SCAN", "program": "The DFT code and BoltzTraP2 26.3.1", "known_error": "In our tests on 28 metals, its plasma frequencies missed the measured ones by 13% in the median and were mostly too high, most of all in the magnets Fe and FeSn, at 1.7 and 2.6 times the measured."}, "notes": ["BoltzTraP2 interpolated the bands from 144 irreducible k-points. The sums over the Fermi surface are at 300 K, without spin–orbit coupling. The plasma frequency is Drude's, unscreened. All electrons are taken to have one mean free path λ, which isn't calculated. Correlations that make electrons heavier are left out."], "structure": {"cell": {"a": 4.449, "b": 6.368, "c": 9.236}, "sites": [["Sr", "2a", 0, 0.1281, 0], ["Ca", "2b", 0.5, 0.3716, 0.3599], ["Sn", "2a", 0, 0.3875, 0.6331], ["Sn", "2b", 0.5, 0.124, 0.726]], "relaxed_in": "r²SCAN", "starting_structure": "a calculated one from the Alexandria database"}, "values": {"plasma_frequency_eV": 2.02, "rms_fermi_velocity_1e5_m_per_s": 3.58, "resistivity_times_mean_free_path_1e-16_ohm_m2": 48.9, "lowest_plasma_frequency_eV": 1.53, "highest_plasma_frequency_eV": 2.43, "resistivity_times_mean_free_path_along_best_axis_1e-16_ohm_m2": 44.9, "resistivity_times_mean_free_path_along_worst_axis_1e-16_ohm_m2": 59.4}, "ground_state": {"method": "r²SCAN", "program": "dft", "energy_above_hull_meV_per_atom": 31, "magnetic_order": "none"}, "notes_on_the_results": {"notes": ["The plasma frequency is 2.43 eV along c, 2.01 along a and 1.53 along b, with a root mean square of 2.02. On their own k-mesh, these sums have 0.40 states per eV and atom at the Fermi level.", "The resistivity times λ is 44.9 × 10⁻¹⁶ Ω m² along a, 45.0 along c and 59.4 along b, with a harmonic mean of 48.9."]}, "run_times": {"this_property": ["r²SCAN single point with band energies (8 atoms, 180 k-points, bands at 64 k-points): 32 s on 4 vCPUs (AMD EPYC).", "r²SCAN single point with band energies, 2 runs (8 atoms, 180 k-points): 12 s (bands at 144 k-points) and 27 s (bands at 320 k-points) on 16 vCPUs.", "BoltzTraP2, band interpolation and Boltzmann transport, 2 runs (8 atoms, 6 bands): 5 s (64 irreducible k-points) and 5 s (144 irreducible k-points) on 4 vCPUs (AMD EPYC).", "Together these used 13 vCPU-minutes."]}}